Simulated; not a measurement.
{"material": "A free film of polar orthorhombic (Pca2₁) ZrO2 with (101) faces, 8 layers of cations thick, at its crystal's own lattice, with 3 × (HF taken up) on each face of the cell", "series": ["A free film of polar orthorhombic (Pca2₁) ZrO2 with (101) faces, 8 layers of cations thick, at its crystal's own lattice, with both faces ended alike. What changes is the ending.", "A free film of ZrO2 with faces that come from the fluorite cube's {110}, 8 layers of cations thick, at its crystal's own lattice, with 3 × (HF taken up) on each face of the cell. What changes is the phase and its face.", "A free film of polar orthorhombic (Pca2₁) ZrO2 with (101) faces, 8 layers of cations thick, at its crystal's own lattice, with n × (HF taken up) on each face of the cell. What changes is the number n."], "method": "Plane-wave PAW DFT in VASP 6.6.1, with static nuclei and a 600 eV cutoff, on a neutral periodic film of Zr16O32F6H6 with 14 Å of vacuum and a dipole correction. It was cut from the crystal's r²SCAN+rVV10 structure (indexed on a cell of 5.273, 5.062 and 5.085 Å at 90.0°, 90.0° and 90.0°), with a face of 5.062 × 7.325 Å at 90.0°. Energies are on a 2×1 k-mesh that is shifted off Γ. Levels are on a 2×2 one with Γ, which can miss a band's edge, and so are HSE06's energies, as differences from r²SCAN+rVV10's. One-shot HSE06 is HSE06's energy and levels on r²SCAN+rVV10's orbitals, without self-consistency. There is no vibrational energy, substrate or electrode. The learned potential PET-MAD, with an electrostatic term of ours, relaxed 2056 arrangements of a face on 2 cuts of the crystal, with the inside held, and then 96 whole films. It also relaxed 18 starts made from the forms that like films take at another thickness or strain, in a smaller cell or in a like compound. With steps from PET-MAD, r²SCAN+rVV10 relaxed 6 structures, and this is the lowest that keeps the phase. The others ended +0.10, -0.45, -0.73, -1.03 and -1.57 eV from it. No larger cell was searched, and no other phase unless this film or a like one fell into it. Every atom was free, with no symmetry. The other functionals' values are single points on that structure and on its crystal's. By our own marks, a film keeps its phase if at most a twentieth of its middle layers' bonds break, as few are new, and as vectors they lie within 0.35 Å of the crystal's on average. A bond that moves by over 1.2 Å counts as broken.", "known_errors": ["We have no measured energy for this sort of ending.", "The crystals' ionisation energies in HSE06, one-shot or self-consistent, against 9 from photoemission on oxides and GaN: 7% off on average (our mark is 10%), and 3 are too large in size; the changes between them are 71% off (mark 50%), and 24 of 27 go the right way. This missed our marks.", "A search with twice the effort, from another seed, found a lower form, by over 0.02 J/m², in 3 of 34 films with an ending or moved ions that keep their phase. The largest gain was 0.09 J/m², or 8% of their mean surface energy.", "The records give the forms so found, but a film with no such start may have missed as much.", "With hydrogen on the faces, the levels depend on which of several nearly tied arrangements is lowest. In 33 of our first 94 watered films with several forms, those within 0.1 eV of each other differed by over 0.5 eV in the vacuum's step, and by up to 1.9 eV, or 30% of an ionisation energy.", "In PBEsol, Quantum ESPRESSO's energies for each area differ from VASP's by 1.1% on average, in 82 of our bare films.", "On average over the 319 of our bare ZrO2 films that had both, one-shot HSE06 differs from self-consistent HSE06 by 0.2% in the energy for each area, +0.05 eV (+0.6%) in the ionisation energy and +0.12 eV (+2.4%) in the gap."], "doubts": ["Some of these results are doubtful; see the notes after them."], "thickness_at_the_crystal's_density_nm": 1.46, "energies": {"about": "The film's energy over that of its crystal and the gases, for the area of its two faces, so it's their mean. The cell takes up 6 HF, as free molecules at 0 K.", "excess_energy_J_per_m2": {"r²SCAN+rVV10": -0.631, "r²SCAN": -0.727, "PBEsol": -0.613, "LDA": -0.844, "one-shot HSE06": -0.608}, "the_compound's_usual_phase": "monoclinic (P2₁/c)", "the_film's_energy_over_that_phase's_crystal_and_the_gases_meV_per_cation": {"r²SCAN+rVV10": -147.9, "r²SCAN": -160.2, "PBEsol": -125.2, "LDA": -204.1, "one-shot HSE06": -113.5}, "its_own_crystal's_part_of_that_meV_per_cation": {"r²SCAN+rVV10": 34.8, "r²SCAN": 50.0, "PBEsol": 52.3, "LDA": 40.1, "one-shot HSE06": 62.4}, "coverage": "8.09 × (HF taken up) per nm²", "energy_of_the_change_from_the_bare_film_eV": {"for": "each (HF taken up)", "r²SCAN+rVV10": -2.14, "r²SCAN": -2.027, "PBEsol": -1.849, "LDA": -2.212, "one-shot HSE06": -1.842, "methods_agree_on_the_sign": "yes"}}, "r²SCAN+rVV10_stress": {"about": "The film's stress beyond its crystal's, as the mean of its two faces. It's positive where a face would shrink, and x is along the cell's first axis.", "excess_stress_N_per_m": {"xx": -0.92, "yy": -0.61, "xy": -0.35}}, "r²SCAN+rVV10_polarisation": {"the_crystal's_bound_charge_by_formal_charges": "0.91 e on each face of the cell (39 μC/cm²), positive on the bottom", "cations'_mean_shift_against_the_anions_along_x_y_and_the_normal_A": {"in_the_crystal": [0.0, -0.201, -0.208], "in_the_film's_middle": [-0.021, -0.076, -0.009]}, "about_that_shift": "The film's is the crystal's, plus the mean change in each middle cation's offset from the centre of the 8 anions that are its nearest in the unstrained crystal.", "that_shift_in_the_middle_along_the_crystal's_as_percent_of_it": 20}, "levels_eV": {"the_top's_vacuum_over_the_bottom's": {"r²SCAN+rVV10": 1.32, "r²SCAN": 1.32, "PBEsol": 1.24, "LDA": 1.25}, "about_the_edges": "Against the vacuum beside each face. The film's own edges are its last filled and first empty levels, wherever in the film they lie. The crystal's edges are those of the bulk, placed by the mean potential at the middle layers' cations, so they leave out surface states and confinement.", "the_film's_own_edges": {"r²SCAN+rVV10": {"top": {"ionisation_energy": 7.85, "electron_affinity": 3.73}, "bottom": {"ionisation_energy": 6.52, "electron_affinity": 2.41}, "gap": 4.12}, "one-shot HSE06": {"top": {"ionisation_energy": 8.58, "electron_affinity": 3.26}, "bottom": {"ionisation_energy": 7.25, "electron_affinity": 1.93}, "gap": 5.32}}, "the_crystal's_edges": {"r²SCAN+rVV10": {"top": {"ionisation_energy": 7.72, "electron_affinity": 3.34}, "bottom": {"ionisation_energy": 6.4, "electron_affinity": 2.02}, "gap": 4.38}, "one-shot HSE06": {"top": {"ionisation_energy": 8.47, "electron_affinity": 2.87}, "bottom": {"ionisation_energy": 7.15, "electron_affinity": 1.54}, "gap": 5.6}}, "change_in_the_crystal's_ionisation_energy_from_the_bare_film_as_the_faces'_mean": {"r²SCAN+rVV10": 0.27, "one-shot HSE06": 0.28, "methods_agree_on_the_sign": "yes"}}, "r²SCAN+rVV10_structure": {"about": "Coordinations are Hoppe's effective ones, with their weighted bond lengths. An anion's charge is Bader's, with its hydrogens'. A face's anions are those down to 1.2 Å under its outer layer of cations.", "space_group_within_0.05_A": "P1", "its_cut_leaves_two_like_faces": false, "the_crystal": {"coordination": 6.8, "bond_A": 2.148, "bader_charge_e": 2.68, "anions": ["4 O on 3 cations at 2.12 Å, -1.33 e", "4 O on 4 cations at 2.19 Å, -1.35 e"]}, "layers_of_cations_from_the_top": {"coordination": [6.7, 6.9, 6.7, 6.8, 6.6, 6.4, 6.7, 6.0], "bond_A": [2.132, 2.158, 2.158, 2.158, 2.147, 2.131, 2.144, 2.088], "bader_charge_e": [2.74, 2.71, 2.69, 2.69, 2.69, 2.69, 2.7, 2.73]}, "each_face's_anions_and_any_foreign_ones_inside": {"top": ["1 F on 1 cation at 1.97 Å, -0.74 e", "2 F on 2 cations at 2.19 Å, -0.78 e", "2 O on 4 cations at 2.21 Å, -1.33 e", "2 OH on 2 cations at 2.18 Å, -0.67 e", "1 OH on 3 cations at 2.34 Å, -0.68 e"], "bottom": ["1 F on 1 cation at 1.93 Å, -0.72 e", "2 F on 2 cations at 2.21 Å, -0.79 e", "1 O on 3 cations at 2.16 Å, -1.31 e", "1 O on 4 cations at 2.21 Å, -1.35 e", "2 OH on 2 cations at 2.14 Å, -0.67 e", "1 OH on 3 cations at 2.29 Å, -0.69 e"]}, "cell_A": [[5.062, 0.0, 0.0], [0.0, 7.325, 0.0], [0.0, 0.0, 31.7]], "fractional_positions": {"F": "0.4663 0.5048 0.7789; 0.4041 0.2283 0.7229; 0.4172 0.7634 0.7193; 0.0713 0.8067 0.2976; 0.8462 0.5036 0.2832; 0.1218 0.0561 0.2211", "H": "0.7892 0.6655 0.7608; 0.7827 0.3334 0.7571; 0.1499 0.9761 0.7092; 0.2888 0.5357 0.3045; 0.6160 0.3231 0.2478; 0.6184 0.7338 0.2456", "O": "0.9206 0.6846 0.7391; 0.9201 0.3038 0.7369; 0.0283 0.9806 0.6857; 0.5289 0.4867 0.6803; 0.0231 0.5216 0.6700; 0.5589 0.0059 0.6637; 0.0033 0.2240 0.6261; 0.4952 0.7236 0.6220; 0.9879 0.7872 0.6164; 0.5035 0.2758 0.6140; 0.0091 0.4783 0.5683; 0.5025 0.9829 0.5666; 0.0071 0.0425 0.5569; 0.5164 0.5266 0.5547; 0.0449 0.7441 0.5184; 0.5067 0.2307 0.5085; 0.5247 0.7851 0.4978; 0.0012 0.3014 0.4974; 0.9587 0.9896 0.4595; 0.5145 0.4912 0.4499; 0.0337 0.5906 0.4437; 0.4693 0.0313 0.4402; 0.0317 0.2501 0.4030; 0.4642 0.7499 0.3892; 0.5188 0.2822 0.3842; 0.9384 0.8694 0.3798; 0.9013 0.5258 0.3589; 0.5295 0.0114 0.3324; 0.4158 0.5257 0.3272; 0.0741 0.1578 0.3193; 0.5611 0.2356 0.2686; 0.5672 0.8139 0.2682", "Zr": "0.2422 0.4955 0.7281; 0.7474 0.2422 0.6763; 0.7480 0.7498 0.6760; 0.2584 0.0019 0.6198; 0.2608 0.4992 0.6182; 0.7514 0.7595 0.5628; 0.7547 0.2589 0.5616; 0.2504 0.0022 0.5054; 0.2570 0.5177 0.5044; 0.7391 0.2453 0.4492; 0.7296 0.7725 0.4419; 0.2501 0.4987 0.3939; 0.2607 0.0299 0.3849; 0.7204 0.7468 0.3318; 0.7403 0.2979 0.3296; 0.2906 0.0275 0.2754"}}, "notes_on_the_results": {"doubts": ["By formal charges, the crystal's polarisation and any moved ions leave over 11 μC/cm² on each face. So its energy and stress include those of the field and the changed polarisation throughout it, and aren't its faces' own.", "Any faces with which it leaves its phase are passed over, so its faces needn't be those that it has at other thicknesses.", "It may be partway to the tetragonal (P4₂/nmc) phase, whose crystal, turned and evenly strained, fits its middle better than its own does: the atoms are a root-mean-square 0.24 Å off, against 0.32.", "It lies on another cut of the crystal than the one that breaks the fewest bonds, on which it ended higher or left its phase. Its cut leaves part of a rumpled layer on each face, so each of its layers here joins parts of two. Like films may lie on either cut, and a difference between them can be mainly due to that.", "The lowest form with which it passes our marks differs from those of the like films of HfO2 and Hf0.5Zr0.5O2.", "The bare film that its change counts from lies on another cut of the crystal, so that change includes rearranging the film from one cut to the other.", "The bare film that its change counts from is only metastable, 0.24 J/m² over one that has left the phase, in r²SCAN+rVV10.", "No barrier towards the lower film was calculated, so this one may only rest on a shoulder on the way there."]}, "run_times": ["a crystal's r²SCAN+rVV10 relaxation in VASP, with steps from PET-MAD, 10 runs (12 to 24 atoms): 274 to 1,537 s each on 16 vCPUs (AMD EPYC, Intel Xeon).", "a search of the faces with the learned potential PET-MAD, 6 runs (48 to 60 atoms): 233 to 1,019 s each on 16 vCPUs (AMD EPYC, Intel Xeon).", "a film's r²SCAN+rVV10 relaxation in VASP, with steps from PET-MAD, 21 runs (48 to 60 atoms): 327 to 2,550 s each on 16 vCPUs (AMD EPYC, Intel Xeon).", "relaxations with the learned potential PET-MAD, 10 runs (48 to 60 atoms): 41 to 124 s each on 8 vCPUs (AMD EPYC, Intel Xeon).", "a film's single points in VASP, in r²SCAN+rVV10, r²SCAN, PBEsol and the LDA, with Bader's charges by critic2, 2 runs (48 to 60 atoms): 730 to 1,336 s each on 16 vCPUs (AMD EPYC).", "a film's one-shot HSE06 single point in VASP, after one in r²SCAN+rVV10, 2 runs (48 to 60 atoms): 880 to 1,169 s each on 16 vCPUs (AMD EPYC).", "a crystal's single points in VASP, in r²SCAN+rVV10, r²SCAN, PBEsol and the LDA, with Bader's charges by critic2 (12 atoms): 180 s on 8 vCPUs (AMD EPYC).", "a crystal's one-shot HSE06 single point in VASP, after one in r²SCAN+rVV10, 3 runs (12 atoms): 143 to 197 s each on 8 vCPUs (AMD EPYC, Intel Xeon).", "a crystal's single points in VASP, in r²SCAN+rVV10, r²SCAN, PBEsol and the LDA, with Bader's charges by critic2, 2 runs (12 atoms): 179 to 240 s each on 16 vCPUs (AMD EPYC).", "a film's HSE06 single point in VASP, after one in r²SCAN+rVV10 (48 atoms): 4,817 s on 32 vCPUs (Intel Xeon).", "a crystal's HSE06 single point in VASP, after one in r²SCAN+rVV10 (12 atoms): 1,358 s on 32 vCPUs (AMD EPYC).", "a crystal's r²SCAN+rVV10 relaxation in VASP, with steps from PET-MAD, 2 runs (12 atoms): 330 to 446 s each on 8 vCPUs (Intel Xeon).", "a molecule's r²SCAN+rVV10 relaxation in VASP, and its single points in the other functionals (2 atoms): 496 s on 16 vCPUs (AMD EPYC)."]}